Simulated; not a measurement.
{"formula": "SnBi", "space_group": "C2/m", "property": "optical response and colour of a metal", "method": {"name": "r²SCAN+rVV10", "program": "dft", "known_error": "In our tests on 21 metals, its reflectance near 633 nm missed the measured one by 4 percentage points in the median, but by 19 to 28 in copper, TiN and AuAl₂, and in an earlier test by 38 in VN."}, "notes": ["The spectrum is that of independent particles, without local fields or spin–orbit coupling. The free electrons' damping isn't calculated, but taken as 0.1 eV. The transitions between bands are smeared by 0.1 eV, and their lifetimes, which would smooth peaks and dips, are left out.", "A reflectance is a flat surface's at normal incidence, and the colour is that of its mirror reflection in daylight. They and ε are means over polarisations. The film is free-standing and has that mean ε, and the sunlight is AM1.5G. The sphere is far smaller than the wavelength, and a value for a range is a mean over photon energy.", "The lowest plasmon is taken as the first energy at which ε₁ rises through zero with an ε₂ under 2, or under 5 if that zero is sharp. The strongest peak of energy loss can lie far higher. Over 8 eV ε₁ often grazes zero, so the plasmon can be many eV wide, and another zero could have counted. Its energy hasn't been tested against measurement."], "caution": "The crystal's structure or ground state is in some doubt; see the notes after the results.", "values": {"unscreened_plasma_energy_of_free_electrons_eV": 8.65, "least_unscreened_plasma_energy_over_polarisations_eV": 8.21, "polarisation_of_plasmon_and_onset": "none, as they are those of the mean ε", "lowest_plasmon_eV": 14.03, "interband_onset_eV": null, "reflectance_percent": {"450 nm": 85, "550 nm": 86, "633 nm": 86, "650 nm": 86}, "permittivity_at_633_nm": {"ε1": -33, "ε2": 17}, "interband_ε2": {"0.5 eV": 123, "0.75 eV": 84, "1 eV": 51, "1.25 eV": 38, "1.5 eV": 29, "2 eV": 15, "3 eV": 5.2, "5 eV": 4.0}, "plasmonic_quality_−ε1/ε2_at_633_nm": 2.0, "colour_CIELAB": {"L*": 94, "a*": 0, "b*": 1, "C*": 1}, "sunlight_absorbed_by_an_opaque_piece_percent": 13, "daylight_through_a_10_nm_film_percent": 18, "width_of_hyperbolic_range_eV": 0.0, "absorption_of_a_small_sphere_in_water_um2_per_um3": {"400 to 700 nm": 6.4, "700 to 1350 nm": 1.4}, "mean_interband_ε2_from_800_to_2500_nm": 60}, "structure": {"cell": {"a": 12.649, "b": 6.127, "c": 3.229, "beta": 103.63}, "sites": [["Sn", "4i", 0.115, 0, 0.418], ["Bi", "4i", 0.3687, 0, 0.7752]], "relaxed_in": "r²SCAN+rVV10", "starting_structure": "a calculated one from the Alexandria database"}, "ground_state": {"method": "r²SCAN+rVV10", "program": "dft", "energy_above_hull_meV_per_atom": 90, "magnetic_order": "none"}, "notes_on_the_results": {"notes": ["The free electrons' plasma energy is 8.65 eV (9.0 along b, 8.7 nearly perpendicular to the ab plane and 8.2 at 5° from a). With the transitions between bands, the lowest plasmon lies at 14.03 eV, where the mean ε₁ rises through zero and ε₂, with the free electrons' part, is 0.35.", "Up to 8 eV, the mean ε₂ of the transitions between bands has a local peak of 4.8 at 5.8 eV. It is already over 1 at 0.3 eV, the lowest energy that is looked at, so no onset is given. A clear window, in which it stays under 1 just above the plasmon, is looked for only where the plasmon lies under 5 eV.", "At 633 nm, by axis, ε is −38 + 14i at 46° from a, −34 + 12i along b and −26 + 24i at 32° from c. Depending on the polarisation, the reflectance runs from 79 to 90%, a contrast of 11 points.", "The absorption of a small sphere of it in water has no strong, clear peak between 0.5 and 5 eV, but rises to 127 μm² per μm³ by 5 eV. The sphere's plasmon needs ε₁ near −3.5 and a small ε₂.", "The remaining notes are on the crystal's structure and ground state.", "The crystal's relaxation began in space group P-1 with 4 atoms in the primitive cell, and ended within 0.03 Å of the higher symmetry of space group C2/m.", "Another structure of this formula, one built by analogy in space group Fm-3m, lies 22 meV per atom below the crystal."]}, "run_times": {"this_property": ["r²SCAN+rVV10 single point with independent-particle optics (4 atoms, 504 k-points, 252-point k-mesh for the optics, 65 bands, k·p interpolation between the k-points): 39 s on 16 vCPUs (Intel Xeon)."]}}